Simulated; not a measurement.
{"formula": "Ba3Y2O6", "space_group": "I4/mmm", "property": "spin–orbit splittings at the band edges", "method": {"name": "r²SCAN with spin–orbit coupling", "program": "dft", "known_error": "In our tests on 11 semiconductors with no atom heavier than tellurium, r²SCAN's split-off energies were typically 5% under the measured ones (in Carrier and Wei, arXiv:cond-mat/0403409), while its gaps are usually too narrow, and its spin splittings have had only one test against measurement (Sakano et al., arXiv:1205.3005)."}, "notes": ["The bands, and so the gap, were made self-consistent with spin–orbit coupling, with no atom moved.", "The crystal has an inversion, which with time reversal keeps every level twofold, so no band's spins are split.", "Coordinates of k are in the reciprocal axes of the conventional cell.", "The remaining notes are on the crystal's structure and ground state.", "The gap in r²SCAN is typically 20 to 30% too narrow, by our tests."], "caution": "The crystal's structure or ground state is in some doubt; see the notes after the results.", "values": {"r²SCAN_gap_without_the_coupling_eV": 3.0, "r²SCAN_gap_with_the_coupling_eV": 3.0, "valence_top_at": "zone-boundary point k = (0.5, 0.5, 0)", "conduction_bottom_at": "zone-boundary point k = (0.5, 0.5, 0)", "valence_spin_splitting_meV": 0, "valence_spin_splitting_coefficient_α_eV_Å": 0, "conduction_spin_splitting_meV": 0, "conduction_spin_splitting_coefficient_α_eV_Å": 0}, "structure": {"cell": {"a": 4.374, "c": 21.475}, "sites": [["Ba", "2a", 0, 0, 0], ["Ba", "4e", 0, 0, 0.1828], ["Y", "4e", 0, 0, 0.3987], ["O", "4e", 0, 0, 0.3001], ["O", "8g", 0, 0.5, 0.0826]], "relaxed_in": "r²SCAN", "starting_structure": "a calculated one from the Materials Project"}, "ground_state": {"method": "r²SCAN", "program": "dft", "energy_above_hull_meV_per_atom": 48, "magnetic_order": "none"}, "notes_on_the_results": {"notes": ["Without the coupling, neither edge is a threefold level that lies clear of the other bands, so no split-off energy is given.", "The remaining notes are on the crystal's structure and ground state.", "Learned potentials relaxed some other structures of this formula and put them higher, and DFT didn't calculate them, so one may still be lower."]}, "run_times": {"this_property": ["r²SCAN+SOC single point with band energies (11 atoms, 64 k-points, with a search for the band edges over many further k-points): 14 s on 16 vCPUs (AMD EPYC)."]}}